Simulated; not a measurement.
{"formula": "InGa3O6", "space_group": "Cm", "property": "elastic stiffness", "method": {"name": "r²SCAN, from the stresses under strains of about 1% with the atoms relaxed, at 0 K", "program": "dft", "known_error": "In our tests of r²SCAN on semiconductors and insulators without moments, the bulk modulus was typically 6% from the measured one (167 crystals), and the shear modulus 4%, mostly too high (57)."}, "notes": ["The constants are the independent ones, in Voigt's notation, with x along a and y in the plane of a and b.", "The first three moduli are a polycrystal's, as Hill's means of Reuss's and Voigt's bounds, and they give the sound speeds and the Debye temperature. The hydrostatic bulk modulus is a single crystal's, in the limit of zero pressure. The minimum conductivity is Cahill's estimate of what vibrations alone would carry in the same solid fully disordered, at high temperature, and isn't the crystal's.", "An elastically stable crystal can still have unstable vibrations.", "The remaining notes are on the crystal's structure and ground state.", "The gap of an oxide of Zn, Cd, In or tetravalent Sn in r²SCAN is often half the real one."], "caution": "The crystal's structure or ground state is in some doubt; see the notes after the results.", "values": {"bulk_modulus_GPa": 99.5, "shear_modulus_GPa": 55.7, "young_modulus_GPa": 141, "poisson_ratio": 0.26, "elastically_stable": true, "elastic_constants_GPa": {"C11": 177, "C12": 71.1, "C13": 79.0, "C22": 236, "C23": 50.1, "C33": 194, "C44": 30.1, "C55": 64.2, "C66": 80.7, "C15": 50.7, "C25": 39.3, "C35": 25.9, "C46": 10.5}, "density_g_per_cm3": 5.97, "hydrostatic_bulk_modulus_GPa": 87.1, "bulk_modulus_bounds_GPa": [87.1, 112], "shear_modulus_bounds_GPa": [49.3, 62.1], "universal_anisotropy_index": 1.6, "bulk_over_shear_modulus": 1.79, "young_moduli_along_x_y_z_GPa": [114, 198, 157], "linear_compressibilities_along_x_y_z_per_TPa": [4.97, 3.26, 3.25], "longitudinal_sound_speed_km_per_s": 5.39, "transverse_sound_speed_km_per_s": 3.05, "mean_sound_speed_km_per_s": 3.4, "debye_temperature_K": 446, "minimum_lattice_thermal_conductivity_W_per_m_K": 1.2}, "structure": {"cell": {"a": 11.506, "b": 3.174, "c": 6.763, "beta": 109.02}, "sites": [["In", "2a", 0, 0, 0], ["Ga", "2a", 0.2506, 0, 0.656], ["Ga", "2a", 0.4943, 0, 0.5226], ["Ga", "2a", 0.7876, 0, 0.2452], ["O", "2a", 0.3602, 0, 0.9164], ["O", "2a", 0.3065, 0, 0.4133], ["O", "2a", 0.6669, 0, 0.5822], ["O", "2a", 0.6329, 0, 0.074], ["O", "2a", 0.9572, 0, 0.291], ["O", "2a", 0.9924, 0, 0.6826]], "relaxed_in": "r²SCAN", "starting_structure": "a calculated one from the Alexandria database"}, "ground_state": {"method": "r²SCAN", "program": "dft", "energy_above_hull_meV_per_atom": 96, "magnetic_order": "none"}, "notes_on_the_results": {"notes": ["The remaining notes are on the crystal's structure and ground state.", "The crystal's relaxation moved far from the starting structure."]}, "run_times": {"this_property": ["r²SCAN relaxation in a fixed cell for the elastic constants, 6 runs (10 atoms, 200 k-points): from 21 s (5 steps) to 77 s (6 steps) on 4 vCPUs, summing to 4.6 min.", "r²SCAN relaxation in a fixed cell for the elastic constants, 3 runs (10 atoms, 200 k-points): from 12 s to 56 s (both of those: 6 steps) on 16 vCPUs, summing to 81 s.", "Together these used 40 vCPU-minutes."]}}